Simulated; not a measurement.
{"formula": "Ba2SnTeSe5", "space_group": "Cmc2_1", "property": "band gap", "method": {"name": "HSE06, without phonons or spin–orbit coupling, but for the values that name the coupling", "program": "dft", "known_error": "In our tests HSE06 closed several narrow gaps, of up to 0.3 eV, and an optical one of 0.75 eV. A zero can also be false where the real crystal has a lower symmetry."}, "notes": ["The calculation keeps the crystal's symmetry, so it could miss a gap that needs orbitals or charges to order, or atoms to pair."], "caution": "The crystal's structure or ground state is in some doubt; see the notes after the results.", "values": {"band_gap_eV": 0.0, "band_gap_with_spin_orbit_eV": 0.0}, "structure": {"cell": {"a": 4.782, "b": 18.131, "c": 12.909}, "sites": [["Ba", "4a", 0, 0.1084, 0], ["Ba", "4a", 0, 0.1337, 0.366], ["Sn", "4a", 0, 0.4404, 0.2591], ["Te", "4a", 0, 0.2158, 0.6445], ["Se", "4a", 0, 0.0329, 0.6758], ["Se", "4a", 0, 0.29, 0.0486], ["Se", "4a", 0, 0.3158, 0.3538], ["Se", "4a", 0, 0.3552, 0.6806], ["Se", "4a", 0, 0.4837, 0.9283]], "relaxed_in": "r²SCAN+rVV10", "starting_structure": "a calculated one from the Alexandria database"}, "ground_state": {"method": "r²SCAN+rVV10", "program": "dft", "energy_above_hull_meV_per_atom": 72, "band_gap_eV": 0.0, "band_gap_with_spin_orbit_eV": 0.0, "magnetic_order": "none"}, "notes_on_the_results": {"notes": ["When HSE06 is made self-consistent with spin–orbit coupling, there is still no gap.", "The remaining notes are on the crystal's structure and ground state.", "The crystal's relaxation moved far from the starting structure."]}, "run_times": {"this_property": ["HSE06 single point with band energies (18 atoms, 24 k-points, bands at 6 k-points): 55 s on 32 vCPUs (AMD EPYC).", "r²SCAN+SOC single point with band energies (18 atoms, 81 k-points, with a search for the band edges over many further k-points): 3.6 min on 16 vCPUs (AMD EPYC).", "HSE06+SOC single point with band energies (18 atoms, 24 k-points, bands at 3 k-points): 25 min on 8 vCPUs (AMD EPYC).", "r²SCAN single point (18 atoms, 20 k-points): 21 s on 4 vCPUs (AMD EPYC).", "r²SCAN single point (18 atoms, 180 k-points): 37 s on 16 vCPUs (AMD EPYC).", "r²SCAN single point with band energies (18 atoms, 96 k-points, bands at 99 k-points): 54 s on 16 vCPUs (AMD EPYC).", "Together these used 5.2 vCPU-hours."]}}